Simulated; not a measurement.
{"formula": "MgHf3Zr4N8", "space_group": "R-3m", "property": "orbital make-up of the electronic states", "method": {"name": "r²SCAN, with Löwdin's projections of the states", "program": "our DFT code", "known_error": "In our tests on 61 crystals, our DFT code and VASP agreed within 0.05 eV on a centre and 1 point on a share nine times in ten, but another choice of orbitals often changes a share by 10 to 60% of itself, and typically moves a centre by 0.1 eV, or by 0.3 for an early metal's d and 0.7 for a metal's p."}, "notes": ["Our DFT code projects the states on free atoms' orbitals, made orthogonal by Löwdin's method, and our own script averages over energy, so counts and shares are approximate.", "A shell's centre is the mean energy of the middle 80% of its filled states, over all its element's atoms, and its marks are the means around their 10% and 90% points. Its count includes its share of the bonds, so a formally empty shell has one too.", "What a shell has below the lowest energy that is counted, as in the 2s bands of N, O and F, is left out, so its count can be short.", "Energies are from the Fermi level, and states are counted down to −12 eV. A shell may have gaps between its marks, so its centre is a mean and needn't be a level. Weight in a distant band can pull a mark far out, and the centre too.", "Densities of states are of both spins, and are converged to about 5%, except beside narrow peaks and in dips. Those at the Fermi level are averaged over about 0.1 eV, so beside a steep edge they take in its tail.", "The rest of the states lies in shells that aren't named, such as most elements' outer s, or in no orbital, as between the atoms. Most metals' empty p shells aren't projected on, so their neighbours' counts and shares take in part of that weight.", "These states are calculated without spin–orbit coupling, which would split Hf 5d."], "values": {"filled_shells": {"Hf 5d": {"electrons_per_atom": 2.3, "centre_eV": -4.89, "lower_mark_eV": -7.2, "upper_mark_eV": -0.9}, "Zr 4d": {"electrons_per_atom": 2.5, "centre_eV": -4.24, "lower_mark_eV": -6.9, "upper_mark_eV": -0.5}, "N 2p": {"electrons_per_atom": 4.2, "centre_eV": -5.26, "lower_mark_eV": -7.0, "upper_mark_eV": -3.5}}, "states_at_the_fermi_level_per_eV_per_atom": 0.27, "mean_states_per_eV_per_atom_in_ranges_from_the_fermi_level": {"−1.5 to 0 eV": 0.19, "−0.3 to 0 eV": 0.23, "0 to 0.3 eV": 0.3, "0 to 1.5 eV": 0.33}, "shares_at_the_fermi_level_percent": {"Zr 4d": 56, "Hf 5d": 22, "N 2p": 18, "the rest": 4}, "states_at_the_fermi_level_per_eV_per_atom_of_its_element": {"Hf 5d": 0.31, "Zr 4d": 0.61, "N 2p": 0.099}}, "structure": {"cell": {"a": 6.406, "c": 15.786}, "sites": [["Mg", "3a", 0, 0, 0], ["Hf", "9e", 0.5, 0, 0], ["Zr", "3b", 0, 0, 0.5], ["Zr", "9d", 0.5, 0, 0.5], ["N", "6c", 0, 0, 0.2534], ["N", "18h", 0.167, 0.833, 0.5865]], "relaxed_in": "r²SCAN", "starting_structure": "a calculated one from the Alexandria database"}, "ground_state": {"method": "r²SCAN", "program": "our DFT code", "energy_above_hull_meV_per_atom": 36, "magnetic_order": "none"}, "notes_on_the_results": {"notes": ["Within 1.5 eV of the Fermi level the density of states, per eV and atom and averaged over about 0.1 eV, is highest (0.38) at +1.45 eV. Within 1.5 eV of the Fermi level it is lowest (0.11) at the lower end of that range."]}, "run_times": {"this_property": ["Our DFT code, r²SCAN single point with density of states (16 atoms, 7×7×7 k-mesh, 13×13×13 k-mesh for the density of states): 43 s on 16 vCPUs (Intel Xeon)."]}}